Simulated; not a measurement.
{"formula": "Mn2SiO4", "space_group": "Pnma", "property": "infrared spectrum", "method": {"name": "r²SCAN+U (U = 1.7 eV on Mn), from the harmonic vibrations at Γ and the Born charges, with those charges from Berry phases, and with the electronic permittivity in HSE06", "program": "dft", "known_error": "In our tests of r²SCAN on 200 measured infrared and Raman lines of 41 crystals, half of the frequencies were within 1.6% and nine in ten within 7%, soft ones worst, but no intensity was compared with a measurement; none of those tests was on a magnet."}, "notes": ["In our tests HSE06's electronic permittivity was 5% below the measured one in MnO, and 7 to 25% below PBEsol+U's in four oxides.", "By symmetry, the optical modes are 11Ag + 7B1g + 11B2g + 7B3g, seen in Raman spectra alone; 13B1u + 9B2u + 13B3u, seen in infrared spectra alone; and 10Au, seen in neither.", "Only a few kinds of bond are examined in naming a mode's motion, so it may also stretch others.", "The lines are at their harmonic, transverse frequencies. Stability away from Γ wasn't calculated. Intensities are areas, averaged over directions and for a mole of the formula as it's written. A relative one has the largest as 100, and is null where symmetry forbids the line. Brackets give the direction of the field that is absorbed. Only the main shares of the kinetic energy are given.", "The remaining notes are on the crystal's structure and ground state.", "In our tests on oxides of divalent Mn or Ni, the gap in r²SCAN with a U was mostly too narrow, by up to 1.8 eV.", "r²SCAN+U can choose the wrong magnetic order, or give one to a crystal that really has none."], "caution": "Some of these results are doubtful; see the notes after them.", "values": {"infrared_active_lines": 35, "strongest_line_cm-1": 861, "its_intensity_km_per_mol": 747, "total_intensity_km_per_mol": 4367, "highest_polar_longitudinal_frequency_cm-1": 1027, "lines": [{"frequency_cm-1": 51, "symmetry": "Au", "relative_intensity": null, "raman_active": false, "kinetic_energy": "Mn 76%, O 17%"}, {"frequency_cm-1": 99, "symmetry": "B2u (∥ b)", "relative_intensity": 0, "raman_active": false, "kinetic_energy": "Mn 94%"}, {"frequency_cm-1": 101, "symmetry": "B3u (∥ a)", "relative_intensity": 0, "raman_active": false, "kinetic_energy": "Mn 55%, O 30%, Si 15%"}, {"frequency_cm-1": 110, "symmetry": "Au", "relative_intensity": null, "raman_active": false, "kinetic_energy": "Mn 56%, O 30%"}, {"frequency_cm-1": 116, "symmetry": "B3g", "relative_intensity": null, "raman_active": true, "kinetic_energy": "Mn 71%, O 23%"}, {"frequency_cm-1": 120, "symmetry": "Ag", "relative_intensity": null, "raman_active": true, "kinetic_energy": "Mn 78%, O 17%"}, {"frequency_cm-1": 126, "symmetry": "B1g", "relative_intensity": null, "raman_active": true, "kinetic_energy": "Mn 49%, O 42%"}, {"frequency_cm-1": 136, "symmetry": "B1u (∥ c)", "relative_intensity": 0, "raman_active": false, "kinetic_energy": "Mn 83%"}, {"frequency_cm-1": 141, "symmetry": "Au", "relative_intensity": null, "raman_active": false, "kinetic_energy": "Mn 89%"}, {"frequency_cm-1": 149, "symmetry": "B2g", "relative_intensity": null, "raman_active": true, "kinetic_energy": "Mn 81%"}, {"frequency_cm-1": 151, "symmetry": "B2u (∥ b)", "relative_intensity": 0, "raman_active": false, "kinetic_energy": "Mn 97%"}, {"frequency_cm-1": 162, "symmetry": "B3u (∥ a)", "relative_intensity": 13, "raman_active": false, "kinetic_energy": "Mn 79%"}, {"frequency_cm-1": 165, "symmetry": "Ag", "relative_intensity": null, "raman_active": true, "kinetic_energy": "Mn 67%, O 19%"}, {"frequency_cm-1": 168, "symmetry": "B3u (∥ a)", "relative_intensity": 2, "raman_active": false, "kinetic_energy": "Mn 86%"}, {"frequency_cm-1": 168, "symmetry": "B1u (∥ c)", "relative_intensity": 0, "raman_active": false, "kinetic_energy": "Mn 93%"}, {"frequency_cm-1": 175, "symmetry": "B1u (∥ c)", "relative_intensity": 2, "raman_active": false, "kinetic_energy": "Mn 90%"}, {"frequency_cm-1": 176, "symmetry": "B3g", "relative_intensity": null, "raman_active": true, "kinetic_energy": "O 87%", "motion": "turns SiO₄ groups"}, {"frequency_cm-1": 180, "symmetry": "B2u (∥ b)", "relative_intensity": 10, "raman_active": false, "kinetic_energy": "Mn 82%"}, {"frequency_cm-1": 182, "symmetry": "Au", "relative_intensity": null, "raman_active": false, "kinetic_energy": "Mn 81%, O 19%"}, {"frequency_cm-1": 199, "symmetry": "B2g", "relative_intensity": null, "raman_active": true, "kinetic_energy": "Mn 48%, O 37%"}, {"frequency_cm-1": 216, "symmetry": "B1g", "relative_intensity": null, "raman_active": true, "kinetic_energy": "O 74%, Mn 25%", "motion": "turns SiO₄ groups"}, {"frequency_cm-1": 218, "symmetry": "B1u (∥ c)", "relative_intensity": 0, "raman_active": false, "kinetic_energy": "Mn 45%, O 29%, Si 26%"}, {"frequency_cm-1": 229, "symmetry": "B2u (∥ b)", "relative_intensity": 8, "raman_active": false, "kinetic_energy": "O 88%", "motion": "turns SiO₄ groups"}, {"frequency_cm-1": 241, "symmetry": "B3u (∥ a)", "relative_intensity": 23, "raman_active": false, "kinetic_energy": "Mn 79%, O 20%"}, {"frequency_cm-1": 243, "symmetry": "Ag", "relative_intensity": null, "raman_active": true, "kinetic_energy": "O 60%, Mn 23%, Si 16%", "motion": "shifts SiO₄ groups"}, {"frequency_cm-1": 244, "symmetry": "Au", "relative_intensity": null, "raman_active": false, "kinetic_energy": "O 71%, Mn 29%", "motion": "turns SiO₄ groups"}, {"frequency_cm-1": 248, "symmetry": "Ag", "relative_intensity": null, "raman_active": true, "kinetic_energy": "O 48%, Mn 29%, Si 23%", "motion": "shifts SiO₄ groups"}, {"frequency_cm-1": 263, "symmetry": "B3u (∥ a)", "relative_intensity": 22, "raman_active": false, "kinetic_energy": "Mn 63%, O 31%"}, {"frequency_cm-1": 264, "symmetry": "B2g", "relative_intensity": null, "raman_active": true, "kinetic_energy": "Mn 38%, O 38%, Si 23%"}, {"frequency_cm-1": 269, "symmetry": "B3g", "relative_intensity": null, "raman_active": true, "kinetic_energy": "O 50%, Si 35%", "motion": "shifts SiO₄ groups"}, {"frequency_cm-1": 274, "symmetry": "B1g", "relative_intensity": null, "raman_active": true, "kinetic_energy": "O 51%, Si 31%, Mn 17%", "motion": "shifts SiO₄ groups"}, {"frequency_cm-1": 277, "symmetry": "B1u (∥ c)", "relative_intensity": 55, "raman_active": false, "kinetic_energy": "O 48%, Mn 42%", "motion": "stretches Mn–O"}, {"frequency_cm-1": 281, "symmetry": "B2g", "relative_intensity": null, "raman_active": true, "kinetic_energy": "O 51%, Si 27%, Mn 22%", "motion": "shifts SiO₄ groups"}, {"frequency_cm-1": 281, "symmetry": "B2u (∥ b)", "relative_intensity": 43, "raman_active": false, "kinetic_energy": "Mn 54%, O 37%", "motion": "stretches Mn–O"}, {"frequency_cm-1": 283, "symmetry": "Ag", "relative_intensity": null, "raman_active": true, "kinetic_energy": "O 90%", "motion": "turns SiO₄ groups"}, {"frequency_cm-1": 290, "symmetry": "Au", "relative_intensity": null, "raman_active": false, "kinetic_energy": "O 46%, Mn 46%", "motion": "stretches Mn–O"}, {"frequency_cm-1": 298, "symmetry": "B2g", "relative_intensity": null, "raman_active": true, "kinetic_energy": "O 95%", "motion": "turns SiO₄ groups"}, {"frequency_cm-1": 298, "symmetry": "B1g", "relative_intensity": null, "raman_active": true, "kinetic_energy": "O 91%", "motion": "turns SiO₄ groups"}, {"frequency_cm-1": 302, "symmetry": "Au", "relative_intensity": null, "raman_active": false, "kinetic_energy": "O 82%, Mn 17%", "motion": "turns SiO₄ groups"}, {"frequency_cm-1": 310, "symmetry": "B3g", "relative_intensity": null, "raman_active": true, "kinetic_energy": "O 99%", "motion": "turns SiO₄ groups"}, {"frequency_cm-1": 312, "symmetry": "B1u (∥ c)", "relative_intensity": 2, "raman_active": false, "kinetic_energy": "O 85%", "motion": "turns SiO₄ groups"}, {"frequency_cm-1": 322, "symmetry": "B3u (∥ a)", "relative_intensity": 3, "raman_active": false, "kinetic_energy": "Mn 63%, O 32%", "motion": "stretches Mn–O"}, {"frequency_cm-1": 328, "symmetry": "B3u (∥ a)", "relative_intensity": 0, "raman_active": false, "kinetic_energy": "O 90%", "motion": "turns SiO₄ groups"}, {"frequency_cm-1": 334, "symmetry": "B2u (∥ b)", "relative_intensity": 5, "raman_active": false, "kinetic_energy": "O 96%", "motion": "turns SiO₄ groups"}, {"frequency_cm-1": 341, "symmetry": "B1u (∥ c)", "relative_intensity": 12, "raman_active": false, "kinetic_energy": "Mn 72%, O 18%", "motion": "stretches Mn–O"}, {"frequency_cm-1": 374, "symmetry": "B1g", "relative_intensity": null, "raman_active": true, "kinetic_energy": "O 100%", "motion": "bends SiO₄ groups"}, {"frequency_cm-1": 382, "symmetry": "Ag", "relative_intensity": null, "raman_active": true, "kinetic_energy": "O 95%", "motion": "bends SiO₄ groups"}, {"frequency_cm-1": 385, "symmetry": "B2g", "relative_intensity": null, "raman_active": true, "kinetic_energy": "O 96%", "motion": "bends SiO₄ groups"}, {"frequency_cm-1": 395, "symmetry": "B3g", "relative_intensity": null, "raman_active": true, "kinetic_energy": "O 98%", "motion": "bends SiO₄ groups"}, {"frequency_cm-1": 418, "symmetry": "Au", "relative_intensity": null, "raman_active": false, "kinetic_energy": "O 96%", "motion": "bends SiO₄ groups"}, {"frequency_cm-1": 424, "symmetry": "B2u (∥ b)", "relative_intensity": 3, "raman_active": false, "kinetic_energy": "O 96%", "motion": "bends SiO₄ groups"}, {"frequency_cm-1": 433, "symmetry": "B1u (∥ c)", "relative_intensity": 0, "raman_active": false, "kinetic_energy": "O 92%", "motion": "bends SiO₄ groups"}, {"frequency_cm-1": 452, "symmetry": "B3u (∥ a)", "relative_intensity": 7, "raman_active": false, "kinetic_energy": "O 92%", "motion": "bends SiO₄ groups"}, {"frequency_cm-1": 464, "symmetry": "B2u (∥ b)", "relative_intensity": 29, "raman_active": false, "kinetic_energy": "O 73%, Si 25%", "motion": "bends SiO₄ groups"}, {"frequency_cm-1": 466, "symmetry": "Au", "relative_intensity": null, "raman_active": false, "kinetic_energy": "O 74%, Si 23%", "motion": "bends SiO₄ groups"}, {"frequency_cm-1": 489, "symmetry": "B1u (∥ c)", "relative_intensity": 1, "raman_active": false, "kinetic_energy": "O 88%", "motion": "bends SiO₄ groups"}, {"frequency_cm-1": 491, "symmetry": "B3u (∥ a)", "relative_intensity": 18, "raman_active": false, "kinetic_energy": "O 71%, Si 27%", "motion": "bends SiO₄ groups"}, {"frequency_cm-1": 502, "symmetry": "Ag", "relative_intensity": null, "raman_active": true, "kinetic_energy": "O 82%, Si 18%", "motion": "bends SiO₄ groups"}, {"frequency_cm-1": 533, "symmetry": "B2g", "relative_intensity": null, "raman_active": true, "kinetic_energy": "O 85%", "motion": "bends SiO₄ groups"}, {"frequency_cm-1": 540, "symmetry": "B1u (∥ c)", "relative_intensity": 32, "raman_active": false, "kinetic_energy": "O 71%, Si 28%", "motion": "bends SiO₄ groups"}, {"frequency_cm-1": 542, "symmetry": "B3g", "relative_intensity": null, "raman_active": true, "kinetic_energy": "O 87%", "motion": "bends SiO₄ groups"}, {"frequency_cm-1": 544, "symmetry": "B1g", "relative_intensity": null, "raman_active": true, "kinetic_energy": "O 88%", "motion": "bends SiO₄ groups"}, {"frequency_cm-1": 549, "symmetry": "B3u (∥ a)", "relative_intensity": 0, "raman_active": false, "kinetic_energy": "O 71%, Si 26%", "motion": "bends SiO₄ groups"}, {"frequency_cm-1": 561, "symmetry": "Ag", "relative_intensity": null, "raman_active": true, "kinetic_energy": "O 75%, Si 25%", "motion": "bends SiO₄ groups"}, {"frequency_cm-1": 575, "symmetry": "B2g", "relative_intensity": null, "raman_active": true, "kinetic_energy": "O 75%, Si 23%", "motion": "bends SiO₄ groups"}, {"frequency_cm-1": 807, "symmetry": "Ag", "relative_intensity": null, "raman_active": true, "kinetic_energy": "O 82%, Si 18%", "motion": "stretches Si–O"}, {"frequency_cm-1": 811, "symmetry": "B3u (∥ a)", "relative_intensity": 19, "raman_active": false, "kinetic_energy": "O 91%", "motion": "stretches Si–O"}, {"frequency_cm-1": 816, "symmetry": "B1u (∥ c)", "relative_intensity": 1, "raman_active": false, "kinetic_energy": "O 99%", "motion": "stretches Si–O symmetrically"}, {"frequency_cm-1": 816, "symmetry": "B2g", "relative_intensity": null, "raman_active": true, "kinetic_energy": "O 83%, Si 17%", "motion": "stretches Si–O"}, {"frequency_cm-1": 838, "symmetry": "Ag", "relative_intensity": null, "raman_active": true, "kinetic_energy": "O 76%, Si 24%", "motion": "stretches Si–O"}, {"frequency_cm-1": 841, "symmetry": "B2g", "relative_intensity": null, "raman_active": true, "kinetic_energy": "O 74%, Si 26%", "motion": "stretches Si–O"}, {"frequency_cm-1": 845, "symmetry": "B3u (∥ a)", "relative_intensity": 59, "raman_active": false, "kinetic_energy": "O 69%, Si 31%", "motion": "stretches Si–O antisymmetrically"}, {"frequency_cm-1": 861, "symmetry": "B2u (∥ b)", "relative_intensity": 100, "raman_active": false, "kinetic_energy": "O 57%, Si 42%", "motion": "stretches Si–O antisymmetrically"}, {"frequency_cm-1": 868, "symmetry": "B3g", "relative_intensity": null, "raman_active": true, "kinetic_energy": "O 55%, Si 45%", "motion": "stretches Si–O antisymmetrically"}, {"frequency_cm-1": 884, "symmetry": "Au", "relative_intensity": null, "raman_active": false, "kinetic_energy": "O 56%, Si 43%", "motion": "stretches Si–O antisymmetrically"}, {"frequency_cm-1": 893, "symmetry": "B1g", "relative_intensity": null, "raman_active": true, "kinetic_energy": "O 54%, Si 45%", "motion": "stretches Si–O antisymmetrically"}, {"frequency_cm-1": 909, "symmetry": "B1u (∥ c)", "relative_intensity": 23, "raman_active": false, "kinetic_energy": "O 58%, Si 42%", "motion": "stretches Si–O antisymmetrically"}, {"frequency_cm-1": 934, "symmetry": "Ag", "relative_intensity": null, "raman_active": true, "kinetic_energy": "O 56%, Si 44%", "motion": "stretches Si–O antisymmetrically"}, {"frequency_cm-1": 938, "symmetry": "B1u (∥ c)", "relative_intensity": 86, "raman_active": false, "kinetic_energy": "O 55%, Si 45%", "motion": "stretches Si–O antisymmetrically"}, {"frequency_cm-1": 944, "symmetry": "B2g", "relative_intensity": null, "raman_active": true, "kinetic_energy": "O 56%, Si 44%", "motion": "stretches Si–O antisymmetrically"}, {"frequency_cm-1": 945, "symmetry": "B3u (∥ a)", "relative_intensity": 3, "raman_active": false, "kinetic_energy": "O 54%, Si 46%", "motion": "stretches Si–O antisymmetrically"}]}, "structure": {"cell": {"a": 10.586, "b": 6.273, "c": 4.903}, "sites": [["Mn", "4a", 0, 0, 0], ["Mn", "4c", 0.219, 0.25, 0.486], ["Si", "4c", 0.4034, 0.25, 0.9269], ["O", "4c", 0.0467, 0.25, 0.7105], ["O", "4c", 0.4063, 0.25, 0.2575], ["O", "8d", 0.164, 0.5415, 0.2867]], "relaxed_in": "r²SCAN+U (U = 1.7 eV on Mn)", "starting_structure": "a measured one from the Crystallography Open Database"}, "ground_state": {"method": "r²SCAN+U", "program": "dft", "energy_above_hull_meV_per_atom": 0, "magnetic_order": "antiferromagnetic"}, "notes_on_the_results": {"notes": ["The second strongest line, at 938 cm⁻¹, is 86% as strong as the strongest, so a small error could make them change places.", "The Born charges, as means over directions and each element's atoms, are 2.37 for Mn, 2.99 for Si and −1.93 for O. A line's dipole needn't follow from the mean Born charges, since their principal values run from 1.79 to 2.82 for Mn and from −2.64 to −1.59 for O."]}, "run_times": {"this_property": ["r²SCAN+U finite-difference Γ-point phonons with their ground state (28 atoms, 48 k-points, spin-polarised): 25 min on 16 vCPUs (AMD EPYC).", "r²SCAN+U single point with Berry-phase polarisation, 26 runs (28 atoms, 90 k-points, spin-polarised): 1.9 to 4.4 min each on 16 vCPUs (AMD EPYC), summing to 83 min.", "HSE06 single point (28 atoms, 18 k-points, spin-polarised): 51 s on 16 vCPUs (AMD EPYC).", "HSE06 DFPT permittivity and Born charges with their ground state (28 atoms, 18 k-points, spin-polarised): 14 min on 32 vCPUs (AMD EPYC).", "Together these used 37 vCPU-hours."]}}